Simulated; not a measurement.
{"material": "amorphous Al₂Be₂O₅ on monolayer MoS₂", "family": "amorphous insulators on monolayer channels", "design": {"channel": "MoS2", "host": "Al", "guest": "Be", "share": 0.5, "nitrogen": 0}, "what": "one periodic stack of amorphous Al₂Be₂O₅ and monolayer MoS₂, with two interfaces", "formula": "Al32Be32Mo12H8O84S24", "method": "A stack is periodic, with one perfect trigonal prismatic sheet of 12 formula units between the two faces of a film of the insulator. The film was melted and quenched alone by the learned potential PET-MAD, with every mass set to 25 u, and four hydrogens on each face, which extra anions balance (two H₂O in an oxide). Restraints kept it within 21 Å, the anions apart, and each hydrogen on an anion near its face. That potential, with D3's dispersion, laid the sheet on the film and set the stack's height. Then r²SCAN+rVV10 relaxed its atoms for up to about eight steps at Γ, and r²SCAN at one other k-point lined up the sheet and the film's middle by the potentials at their atoms. The insulator's edges are medians over 6 cells of the glass alone, which PET-MAD quenched and r²SCAN relaxed. They are from PBE0 with 1/ε∞ of exact exchange, in one snapshot of PET-MAD's zero-point and 300 K vibrations. The sheet is cut from the 2H crystal, as r²SCAN+rVV10 relaxes that. Its edges are the free sheet's in HSE06, each moved as spin–orbit coupling moves r²SCAN's. The code is our DFT code, but for the crystal, the spin–orbit shifts and the glass's ε∞, which are VASP's.", "check_against_measurements": {"summary": "This method failed its check, against 20 barriers for holes by photoemission on MoS₂ and WS₂ of one or more layers. A change of insulator was 1.31 eV off (root mean square), where 0.5 was allowed and predicting no change gives 1.28. The values were 1.0 eV off, and the worst, one each of TiO₂ and ZnO, 2.5 eV. Three changes of channel on silica were 0.95 eV off, against 0.57. Six conduction edges by internal photoemission were from 0.4 eV too low to 1.4 eV too high. These figures are from before hydrogen was tethered to the anions in the melt. The channel's gap, which the barrier for electrons subtracts, is unchecked, as are the density, the permittivity and the bonds.", "properties": {}}, "caveats": ["The barriers rest on the dipoles of the film's faces, which the potential and the assumed amount of hydrogen set, and the standard errors leave that out. The potential feels no long-range field, and nothing keeps a film unpolarised. So a stack's barriers are for the film's middle, between faces whose own can differ by 2 eV. An insulator that is grown on a sheet may meet it quite differently, and its screening of the sheet's gap isn't included.", "A stack has a gap if r²SCAN gives it over 0.3 eV at its one k-point. The others are averaged in, and the mean is unsound if they are the majority.", "By our own rule, a cell is partly crystallised if its cations' strongest Bragg peak is over half a perfect crystal's. Glassy ones have 0.15 to 0.4 of it, and some lie between.", "The hybrid's gaps of these glasses can miss those of real films by about 2 eV either way. Silica's is 9.9 eV against a measured 8.9 (Afanas'ev and Stesmans, 2000).", "The quick quench leaves defects in some films, such as molecules of water, or silicon with under four anions."], "against_photoemission": "This very pair wasn't compared. In the check's Al₂O₃ on monolayer MoS₂, the insulator's conduction edge over the channel's valence edge is 0.31 eV above one group's measured value, and the barrier for holes is 0.61 eV below one group's measured value. In the check's Al₂O₃ on multilayer MoS₂, the barrier for holes is within 0.1 eV of the median of 2 series of measurements (whose values span 0.0 eV). In the check's Al₀.₅₇Hf₀.₄₃O₁.₇₂ on multilayer MoS₂, the barrier for holes is 0.18 eV below one group's measured value. In the check's Al₀.₇₁Hf₀.₂₉O₁.₆₅ on multilayer MoS₂, the barrier for holes is 0.25 eV below one group's measured value. This design may miss by another amount.", "this_stack": {"electron_barrier_ev": 2.752, "hole_barrier_ev": 2.834, "r2scan_gap_at_one_k_point_ev": 2.014}, "mean_of_all_stacks": {"electron_barrier_ev": 2.913, "hole_barrier_ev": 2.667, "percent_with_a_gap": 100.0}, "partly_crystallised": false, "strongest_bragg_peak_of_the_cations": 0.164, "closest_pair_across_without_hydrogen": {"atoms": "S–Be", "angstrom": 2.67}, "hydrogens_on_no_anion": 0, "oxygens_with_two_or_more_hydrogens": 0, "quench_ps": 15.0, "structure_from_learned_potential": {"lattice_angstrom": [[11.0, 0.0, 0.0], [-5.5, 9.526, 0.0], [0.0, 0.0, 24.478]], "sites_fractional": [["Mo", 0.1774, 0.6895, 0.0673], ["S", 0.8427, 0.3555, 0.003], ["S", 0.8428, 0.356, 0.1303], ["Mo", 0.3439, 0.0231, 0.0675], ["S", 0.0099, 0.6905, 0.0045], ["S", 0.008, 0.6881, 0.13], ["Mo", 0.1764, 0.1893, 0.066], ["S", 0.8437, 0.8566, 0.0033], ["S", 0.8427, 0.8563, 0.1301], ["Mo", 0.343, 0.5236, 0.0661], ["S", 0.0092, 0.1905, 0.0034], ["S", 0.0115, 0.1915, 0.1296], ["Mo", 0.5106, 0.8559, 0.0675], ["S", 0.1761, 0.5233, 0.003], ["S", 0.1766, 0.5227, 0.1303], ["Mo", 0.5098, 0.3563, 0.0662], ["S", 0.1769, 0.0219, 0.0033], ["S", 0.1766, 0.024, 0.1305], ["Mo", 0.6756, 0.6895, 0.0666], ["S", 0.343, 0.3563, 0.0025], ["S", 0.3419, 0.3566, 0.1289], ["Mo", 0.8429, 0.0232, 0.0668], ["S", 0.5101, 0.6907, 0.0032], ["S", 0.509, 0.6884, 0.1303], ["Mo", 0.6769, 0.1898, 0.0667], ["S", 0.346, 0.8577, 0.0047], ["S", 0.344, 0.8563, 0.1311], ["Mo", 0.8418, 0.5212, 0.0665], ["S", 0.5097, 0.1887, 0.0034], ["S", 0.5107, 0.191, 0.1304], ["Mo", 0.0098, 0.8568, 0.0671], ["S", 0.6765, 0.5235, 0.0028], ["S", 0.6763, 0.5233, 0.1299], ["Mo", 0.0095, 0.357, 0.0666], ["S", 0.6761, 0.0226, 0.0036], ["S", 0.6765, 0.0239, 0.1306], ["O", 0.0312, 0.8756, 0.8853], ["O", 0.4547, 0.5283, 0.4184], ["Be", 0.3248, 0.3074, 0.8247], ["Al", 0.8089, 0.0234, 0.5098], ["Be", 0.8275, 0.4003, 0.7146], ["O", 0.9248, 0.0216, 0.3342], ["Al", 0.0863, 0.4518, 0.3537], ["Al", 0.3974, 0.7444, 0.7458], ["Al", 0.1124, 0.0228, 0.8461], ["Al", 0.4075, 0.9742, 0.8053], ["Al", 0.37, 0.6259, 0.4044], ["O", 0.2602, 0.328, 0.493], ["O", 0.9561, 0.5076, 0.2516], ["Al", 0.2674, 0.7402, 0.5889], ["O", 0.4871, 0.3823, 0.2453], ["O", 0.386, 0.0918, 0.6655], ["O", 0.1987, 0.7627, 0.9002], ["O", 0.869, 0.0819, 0.2455], ["O", 0.8074, 0.8435, 0.7205], ["Be", 0.4708, 0.6356, 0.5785], ["O", 0.2307, 0.3684, 0.8402], ["Al", 0.5204, 0.0179, 0.5543], ["O", 0.2869, 0.5631, 0.7468], ["Be", 0.2136, 0.6653, 0.4776], ["O", 0.2205, 0.868, 0.8048], ["O", 0.885, 0.6863, 0.2973], ["O", 0.399, 0.7949, 0.3955], ["Be", 0.9733, 0.493, 0.4258], ["Be", 0.7561, 0.7067, 0.2929], ["Al", 0.5574, 0.4825, 0.3776], ["O", 0.0755, 0.9231, 0.5057], ["O", 0.5561, 0.8147, 0.7112], ["Be", 0.1887, 0.4622, 0.6025], ["O", 0.6137, 0.7487, 0.6042], ["O", 0.0819, 0.8603, 0.6955], ["O", 0.0523, 0.019, 0.7758], ["O", 0.4142, 0.9048, 0.6083], ["Be", 0.6699, 0.0984, 0.3598], ["O", 0.0507, 0.3781, 0.4195], ["O", 0.1092, 0.6983, 0.6202], ["O", 0.0357, 0.1174, 0.8813], ["O", 0.8361, 0.3987, 0.7782], ["Al", 0.7816, 0.7591, 0.5849], ["O", 0.7765, 0.6986, 0.5113], ["O", 0.1016, 0.6408, 0.4359], ["O", 0.2421, 0.3557, 0.6127], ["O", 0.4353, 0.2785, 0.5684], ["Al", 0.8374, 0.6219, 0.3655], ["O", 0.957, 0.8237, 0.6032], ["O", 0.4498, 0.1208, 0.7662], ["Be", 0.0483, 0.7932, 0.639], ["Be", 0.2404, 0.7483, 0.8381], ["O", 0.4618, 0.3143, 0.3472], ["Be", 0.7771, 0.9579, 0.2894], ["Al", 0.133, 0.3798, 0.4823], ["O", 0.788, 0.1426, 0.4055], ["O", 0.1657, 0.7663, 0.3322], ["Be", 0.8924, 0.0683, 0.6224], ["O", 0.0106, 0.1486, 0.6726], ["Al", 0.9541, 0.5627, 0.8084], ["O", 0.3227, 0.8374, 0.7113], ["O", 0.3706, 0.0967, 0.2887], ["Be", 0.6098, 0.8374, 0.651], ["Be", 0.0325, 0.9645, 0.5678], ["Be", 0.7084, 0.4864, 0.6508], ["Be", 0.0786, 0.2652, 0.8623], ["O", 0.4875, 0.5481, 0.5308], ["O", 0.0779, 0.6004, 0.7199], ["O", 0.4502, 0.3364, 0.7884], ["O", 0.4104, 0.8138, 0.8127], ["Al", 0.8788, 0.2575, 0.7829], ["O", 0.956, 0.7565, 0.4095], ["Be", 0.9575, 0.2905, 0.5495], ["O", 0.9381, 0.2063, 0.4948], ["Al", 0.352, 0.2558, 0.2839], ["Al", 0.2393, 0.9299, 0.4932], ["Al", 0.9131, 0.8244, 0.4678], ["O", 0.6942, 0.2407, 0.3138], ["O", 0.1524, 0.1076, 0.5889], ["Be", 0.1484, 0.5085, 0.711], ["Al", 0.1609, 0.4551, 0.8018], ["Al", 0.2794, 0.912, 0.2797], ["O", 0.2543, 0.9162, 0.4227], ["O", 0.7006, 0.5651, 0.5997], ["O", 0.4862, 0.1001, 0.8604], ["O", 0.2615, 0.574, 0.345], ["O", 0.2566, 0.7855, 0.5195], ["Be", 0.4349, 0.1965, 0.8213], ["Be", 0.3026, 0.7394, 0.3382], ["O", 0.7055, 0.4742, 0.403], ["O", 0.615, 0.1745, 0.5979], ["O", 0.2857, 0.1597, 0.8484], ["Al", 0.0299, 0.6829, 0.2693], ["Be", 0.9968, 0.2948, 0.6841], ["O", 0.9216, 0.5951, 0.8785], ["O", 0.8475, 0.3832, 0.4606], ["Al", 0.8094, 0.0007, 0.3865], ["Be", 0.1193, 0.7738, 0.3996], ["O", 0.9399, 0.4929, 0.3592], ["Al", 0.9534, 0.8477, 0.7445], ["Be", 0.3872, 0.4909, 0.4814], ["O", 0.733, 0.8106, 0.2594], ["O", 0.6772, 0.6399, 0.3456], ["Be", 0.0493, 0.7542, 0.8931], ["Al", 0.7432, 0.1648, 0.6381], ["Al", 0.5205, 0.1912, 0.3335], ["Be", 0.1712, 0.2101, 0.6463], ["O", 0.084, 0.4469, 0.6516], ["Al", 0.8654, 0.3745, 0.2981], ["O", 0.7317, 0.9993, 0.6552], ["O", 0.1282, 0.5918, 0.822], ["Al", 0.2711, 0.2699, 0.56], ["O", 0.0519, 0.3453, 0.7451], ["O", 0.1498, 0.8283, 0.2323], ["Be", 0.7215, 0.399, 0.4525], ["Be", 0.4884, 0.235, 0.5181], ["O", 0.8809, 0.1971, 0.5955], ["O", 0.8719, 0.9649, 0.5661], ["O", 0.2835, 0.5676, 0.4691], ["Al", 0.015, 0.17, 0.2915], ["O", 0.9595, 0.7087, 0.7767], ["Be", 0.1004, 0.1244, 0.7264], ["O", 0.6742, 0.9626, 0.3343], ["Al", 0.7334, 0.9464, 0.7305], ["O", 0.5688, 0.3556, 0.676], ["O", 0.9902, 0.3133, 0.3089], ["Al", 0.6355, 0.5259, 0.5328], ["O", 0.1867, 0.2257, 0.2821], ["O", 0.8278, 0.2646, 0.6945], ["O", 0.2482, 0.2105, 0.7032], ["O", 0.6407, 0.9921, 0.5205], ["O", 0.4161, 0.0704, 0.5127], ["O", 0.6104, 0.3735, 0.4961], ["O", 0.8361, 0.9347, 0.4499], ["O", 0.9842, 0.3172, 0.8426], ["Be", 0.3736, 0.9493, 0.6661], ["O", 0.0914, 0.4293, 0.5448], ["O", 0.5183, 0.0729, 0.381], ["Be", 0.881, 0.2626, 0.4439], ["O", 0.8485, 0.5011, 0.6674], ["O", 0.7741, 0.0774, 0.7762], ["O", 0.3263, 0.6204, 0.5934], ["Al", 0.4971, 0.2278, 0.6252], ["O", 0.3975, 0.8459, 0.2897], ["Be", 0.3995, 0.9353, 0.4039], ["Al", 0.4179, 0.2364, 0.7249], ["Al", 0.1453, 0.7779, 0.7407], ["Be", 0.0182, 0.5613, 0.6586], ["H", 0.8471, 0.1024, 0.21], ["H", 0.4732, 0.3982, 0.2079], ["H", 0.4975, 0.8908, 0.2987], ["H", 0.7739, 0.8301, 0.2233], ["H", 0.1922, 0.6857, 0.9212], ["H", 0.455, 0.0787, 0.8976], ["H", 0.8344, 0.5942, 0.8837], ["H", 0.9393, 0.0571, 0.8912]]}, "structure_after_r2scan": {"lattice_angstrom": [[11.0, 0.0, 0.0], [-5.5, 9.526, 0.0], [0.0, 0.0, 24.478]], "sites_fractional": [["Mo", 0.1814, 0.7223, 0.0664], ["S", 0.8472, 0.3875, 0.0012], ["S", 0.8463, 0.3876, 0.1293], ["Mo", 0.3474, 0.0552, 0.0663], ["S", 0.0147, 0.722, 0.0027], ["S", 0.0116, 0.7195, 0.1289], ["Mo", 0.1806, 0.2208, 0.0653], ["S", 0.8485, 0.889, 0.0016], ["S", 0.8472, 0.8875, 0.1288], ["Mo", 0.3476, 0.5555, 0.0654], ["S", 0.0141, 0.2227, 0.002], ["S", 0.0151, 0.2228, 0.1291], ["Mo", 0.5148, 0.8884, 0.0663], ["S", 0.1804, 0.5553, 0.0023], ["S", 0.1809, 0.5551, 0.1299], ["Mo", 0.5141, 0.3883, 0.0651], ["S", 0.1812, 0.0544, 0.0016], ["S", 0.1804, 0.055, 0.13], ["Mo", 0.6806, 0.7213, 0.0651], ["S", 0.3469, 0.388, 0.0013], ["S", 0.3467, 0.3884, 0.1283], ["Mo", 0.8477, 0.0553, 0.0656], ["S", 0.514, 0.7225, 0.0016], ["S", 0.5143, 0.7207, 0.1295], ["Mo", 0.681, 0.2216, 0.0653], ["S", 0.3494, 0.89, 0.0031], ["S", 0.3482, 0.8888, 0.1303], ["Mo", 0.8465, 0.5536, 0.0651], ["S", 0.5134, 0.2208, 0.0017], ["S", 0.515, 0.2226, 0.1293], ["Mo", 0.0148, 0.8886, 0.0656], ["S", 0.6806, 0.5547, 0.001], ["S", 0.6808, 0.5549, 0.129], ["Mo", 0.0135, 0.3889, 0.0658], ["S", 0.6807, 0.0542, 0.0018], ["S", 0.6816, 0.0561, 0.1297], ["O", 0.0311, 0.8696, 0.8871], ["O", 0.4531, 0.5193, 0.4187], ["Be", 0.3233, 0.2998, 0.8261], ["Al", 0.8076, 0.016, 0.5098], ["Be", 0.8259, 0.3935, 0.7152], ["O", 0.921, 0.0084, 0.3324], ["Al", 0.0878, 0.436, 0.3531], ["Al", 0.3977, 0.7365, 0.7467], ["Al", 0.1087, 0.0164, 0.8478], ["Al", 0.4051, 0.9648, 0.8061], ["Al", 0.3694, 0.6184, 0.4048], ["O", 0.2604, 0.3206, 0.4939], ["O", 0.9504, 0.5007, 0.2507], ["Al", 0.2669, 0.733, 0.5893], ["O", 0.4802, 0.3746, 0.2433], ["O", 0.3876, 0.0858, 0.6664], ["O", 0.1993, 0.7555, 0.901], ["O", 0.8681, 0.0697, 0.2435], ["O", 0.809, 0.8377, 0.7198], ["Be", 0.4707, 0.6283, 0.5789], ["O", 0.23, 0.362, 0.8414], ["Al", 0.5195, 0.0097, 0.5545], ["O", 0.2859, 0.5551, 0.7473], ["Be", 0.2105, 0.656, 0.4784], ["O", 0.2185, 0.8582, 0.8055], ["O", 0.8816, 0.6804, 0.2979], ["O", 0.3977, 0.787, 0.3952], ["Be", 0.9718, 0.4885, 0.4233], ["Be", 0.7503, 0.6973, 0.2909], ["Al", 0.5556, 0.4755, 0.3771], ["O", 0.076, 0.9172, 0.5064], ["O", 0.5563, 0.8068, 0.7121], ["Be", 0.1891, 0.4546, 0.6031], ["O", 0.6135, 0.7421, 0.6046], ["O", 0.081, 0.8522, 0.6966], ["O", 0.0503, 0.0111, 0.7771], ["O", 0.4132, 0.8979, 0.6088], ["Be", 0.6703, 0.0908, 0.3593], ["O", 0.054, 0.3635, 0.4188], ["O", 0.1086, 0.6917, 0.6205], ["O", 0.032, 0.1106, 0.883], ["O", 0.8349, 0.3913, 0.7789], ["Al", 0.781, 0.7524, 0.5856], ["O", 0.7772, 0.693, 0.5117], ["O", 0.0991, 0.6331, 0.4366], ["O", 0.2434, 0.3488, 0.6135], ["O", 0.4374, 0.2726, 0.5686], ["Al", 0.8314, 0.6275, 0.3664], ["O", 0.9564, 0.8176, 0.6041], ["O", 0.4467, 0.1115, 0.7673], ["Be", 0.0471, 0.7858, 0.6398], ["Be", 0.2388, 0.7394, 0.8387], ["O", 0.4649, 0.3081, 0.3458], ["Be", 0.775, 0.9482, 0.2886], ["Al", 0.1324, 0.3708, 0.4826], ["O", 0.7894, 0.1343, 0.4044], ["O", 0.1647, 0.7592, 0.3328], ["Be", 0.8916, 0.0611, 0.6227], ["O", 0.0099, 0.1417, 0.6729], ["Al", 0.9516, 0.5546, 0.8099], ["O", 0.3235, 0.8305, 0.7122], ["O", 0.3726, 0.089, 0.2882], ["Be", 0.6089, 0.8302, 0.6516], ["Be", 0.0329, 0.9585, 0.5686], ["Be", 0.708, 0.4809, 0.6516], ["Be", 0.0779, 0.2596, 0.864], ["O", 0.4881, 0.5418, 0.5309], ["O", 0.0778, 0.5937, 0.7202], ["O", 0.4478, 0.3273, 0.7896], ["O", 0.4087, 0.8049, 0.8137], ["Al", 0.8778, 0.25, 0.7837], ["O", 0.9564, 0.7541, 0.4099], ["Be", 0.9555, 0.2837, 0.5498], ["O", 0.9354, 0.1987, 0.4952], ["Al", 0.3517, 0.2461, 0.2835], ["Al", 0.2397, 0.9237, 0.4936], ["Al", 0.9141, 0.8199, 0.469], ["O", 0.6953, 0.2325, 0.3133], ["O", 0.1533, 0.1009, 0.5899], ["Be", 0.148, 0.5018, 0.7116], ["Al", 0.1594, 0.4473, 0.8024], ["Al", 0.2778, 0.9037, 0.2798], ["O", 0.2545, 0.9089, 0.4233], ["O", 0.6997, 0.5578, 0.6], ["O", 0.4808, 0.0894, 0.8616], ["O", 0.2613, 0.5652, 0.3453], ["O", 0.256, 0.7783, 0.5198], ["Be", 0.4296, 0.186, 0.8221], ["Be", 0.3004, 0.7301, 0.3382], ["O", 0.7082, 0.4736, 0.4023], ["O", 0.6144, 0.1671, 0.5978], ["O", 0.2825, 0.152, 0.8502], ["Al", 0.0268, 0.675, 0.2703], ["Be", 0.9964, 0.2876, 0.6847], ["O", 0.9215, 0.59, 0.8803], ["O", 0.8484, 0.376, 0.458], ["Al", 0.8088, 0.9915, 0.3858], ["Be", 0.1198, 0.767, 0.4], ["O", 0.9473, 0.4808, 0.358], ["Al", 0.9524, 0.8393, 0.7456], ["Be", 0.3868, 0.4831, 0.4819], ["O", 0.7281, 0.8009, 0.2572], ["O", 0.6716, 0.6359, 0.3448], ["Be", 0.0506, 0.7488, 0.8944], ["Al", 0.7423, 0.158, 0.6387], ["Al", 0.5221, 0.1837, 0.3331], ["Be", 0.171, 0.2027, 0.6472], ["O", 0.0837, 0.4394, 0.6521], ["Al", 0.8673, 0.3678, 0.298], ["O", 0.7303, 0.9926, 0.6558], ["O", 0.1258, 0.5832, 0.823], ["Al", 0.2723, 0.2629, 0.5607], ["O", 0.0503, 0.3379, 0.7459], ["O", 0.1462, 0.8209, 0.2333], ["Be", 0.7234, 0.3945, 0.4515], ["Be", 0.4902, 0.2292, 0.5181], ["O", 0.8796, 0.1902, 0.5959], ["O", 0.8722, 0.9591, 0.5661], ["O", 0.2829, 0.5603, 0.4694], ["Al", 0.0132, 0.1578, 0.2899], ["O", 0.9572, 0.7001, 0.778], ["Be", 0.0991, 0.1164, 0.7274], ["O", 0.6729, 0.9544, 0.3334], ["Al", 0.7337, 0.9389, 0.731], ["O", 0.5684, 0.3492, 0.6766], ["O", 0.991, 0.303, 0.3061], ["Al", 0.6364, 0.5196, 0.5329], ["O", 0.1852, 0.2128, 0.2824], ["O", 0.8267, 0.258, 0.695], ["O", 0.2469, 0.2024, 0.7044], ["O", 0.6387, 0.983, 0.5202], ["O", 0.4166, 0.0642, 0.513], ["O", 0.6117, 0.3678, 0.4952], ["O", 0.8361, 0.9281, 0.4499], ["O", 0.983, 0.3099, 0.8434], ["Be", 0.3739, 0.9426, 0.6667], ["O", 0.0912, 0.4214, 0.5451], ["O", 0.5188, 0.0657, 0.381], ["Be", 0.8833, 0.2554, 0.4427], ["O", 0.8486, 0.4953, 0.6679], ["O", 0.7742, 0.0695, 0.777], ["O", 0.3263, 0.6136, 0.5938], ["Al", 0.4978, 0.2213, 0.6257], ["O", 0.3943, 0.8355, 0.2891], ["Be", 0.3999, 0.9279, 0.4047], ["Al", 0.4167, 0.2282, 0.7256], ["Al", 0.1453, 0.77, 0.7414], ["Be", 0.0183, 0.5546, 0.659], ["H", 0.8382, 0.1015, 0.2125], ["H", 0.4578, 0.4016, 0.2091], ["H", 0.4946, 0.8799, 0.2973], ["H", 0.7708, 0.8239, 0.2213], ["H", 0.1904, 0.6762, 0.9214], ["H", 0.4459, 0.0666, 0.8984], ["H", 0.8362, 0.5938, 0.8842], ["H", 0.9335, 0.0522, 0.8905]]}, "definitions": "The barrier for holes is the channel's valence edge less the insulator's, and that for electrons is the insulator's conduction edge less the channel's. By our own rule, the glass's valence edge passes over one filled level for every 20 anions, which in oxides usually puts it 0.2 to 0.7 eV under the highest, and with nitrogen can put it further. Its conduction edge passes over up to as many empty levels that are spread over fewer than ten atoms.", "run_times": ["r²SCAN and HSE06 on the channel in our DFT code, 2 runs (3 to 12 atoms): 8 to 30 s each on 16 vCPUs (AMD EPYC, Intel Xeon).", "melt, quench and vibrations of the glass with PET-MAD, 6 runs (135 atoms): 2,128 to 3,064 s each on 4 vCPUs (AMD EPYC).", "r²SCAN relaxation of the glass in our DFT code, 6 runs (135 atoms): 170 to 282 s each on 16 vCPUs (AMD EPYC, Intel Xeon).", "levels of the glass in our DFT code, once with HSE06 and twice with dielectric-dependent PBE0, 6 runs (135 atoms): 142 to 281 s each on 16 vCPUs (AMD EPYC, Intel Xeon).", "melt and quench of the film with PET-MAD, 16 runs (156 atoms): 2,187 to 2,995 s each on 4 vCPUs (AMD EPYC).", "relaxation of the sheet on the film with PET-MAD and D3, 16 runs (192 atoms): 535 to 878 s each on 4 vCPUs (AMD EPYC).", "r²SCAN+rVV10 relaxation of the stack in our DFT code, 16 runs (192 atoms): 55 to 105 s each on 16 vCPUs (AMD EPYC, Intel Xeon)."]}